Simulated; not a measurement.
{"material": "amorphous Al₄₇Hf₃₅Si₁₈ oxide", "nominal_atomic_percent": {"Al": 17.0, "Hf": 12.66, "O": 63.83, "Si": 6.51}, "how_its_cells_were_made": "The learned potential PET-MAD-S 1.6 cooled 6 melts of about 99 atoms (starting temperature 4000 to 4400 K) at 89 to 98 K/ps, with its pressure corrected to DFT's, to 45% of their starting temperature, and then to 300 K in a few ps. VASP, in r²SCAN+rVV10 without spin, then relaxed each glass's atoms and volume at 0 K. Springs kept the hot anions from pairing. So fast a quench leaves more disorder than a real glass has, and the composition may really crystallise or unmix.", "cell": "Number 3 of 6. One cell's values scatter about the glass's.", "atoms_in_the_cell": {"Al": 16, "Hf": 13, "O": 62, "Si": 6}, "structure": {"method": "A learned potential's quench, last relaxed in r²SCAN+rVV10 by our DFT code.", "cubic_cell_side_angstrom": 10.487, "positions_angstrom": {"Al": [[5.13, 8.23, 5.97], [2.01, 1.74, 5.82], [6.33, 5.04, 0.89], [4.43, 8.29, 2.64], [8.52, 2.75, 0.62], [4.1, 5.06, 9.26], [2.57, 6.82, 4.11], [7.94, 9.64, 4.44], [9.4, 0.49, 2.17], [9.94, 0.4, 5.6], [6.23, 6.45, 8.29], [6.23, 2.5, 5.2], [7.62, 1.19, 7.05], [6.19, 9.78, 9.2], [7.66, 8.54, 6.97], [0.05, 8.73, 2.97]], "Hf": [[6.04, 0.68, 2.06], [3.59, 5.04, 6.18], [7.77, 7.95, 1.37], [9.15, 5.48, 3.14], [0.23, 7.44, 6.05], [0.05, 6.49, 9.78], [2.75, 10.01, 4.2], [3.99, 3.12, 3.21], [5.74, 5.72, 3.77], [1.16, 10.02, 0.51], [0.87, 3.4, 1.18], [4.08, 1.48, 10.12], [8.24, 4.94, 6.37]], "O": [[4.65, 5.75, 7.76], [0.11, 4.36, 3.95], [7.83, 6.8, 7.38], [2.18, 6.45, 5.86], [9.31, 8.98, 6.02], [5.21, 6.48, 5.55], [0.95, 2.35, 7.98], [0.25, 2.04, 5.21], [5.67, 5.89, 10.0], [9.7, 10.16, 3.78], [7.11, 2.02, 8.53], [9.71, 9.4, 1.36], [7.34, 9.65, 2.75], [4.12, 9.75, 6.05], [7.46, 10.01, 7.94], [5.28, 4.49, 2.19], [4.42, 2.01, 1.53], [9.41, 3.89, 1.63], [8.03, 1.47, 1.7], [0.29, 7.12, 7.98], [2.98, 10.46, 0.13], [2.24, 3.45, 2.46], [8.08, 0.65, 5.33], [9.52, 2.27, 9.77], [2.27, 2.79, 10.15], [9.42, 6.3, 5.22], [3.78, 8.15, 4.32], [1.33, 10.42, 5.63], [3.01, 5.77, 10.42], [8.86, 7.05, 10.39], [7.02, 4.67, 8.11], [3.1, 1.48, 4.33], [0.49, 4.48, 9.62], [4.98, 3.78, 5.12], [9.29, 7.46, 2.86], [6.77, 8.69, 5.37], [1.08, 7.85, 4.16], [5.91, 0.62, 0.05], [7.53, 5.0, 4.36], [7.12, 3.66, 0.06], [3.24, 1.59, 7.07], [0.33, 1.37, 1.49], [0.89, 5.73, 1.43], [9.44, 1.04, 7.29], [5.78, 8.15, 7.74], [7.55, 5.85, 1.83], [5.87, 7.38, 2.62], [4.73, 0.13, 8.51], [3.04, 7.25, 2.19], [10.08, 4.26, 6.61], [1.59, 9.67, 2.57], [1.39, 7.86, 0.2], [2.72, 4.41, 8.1], [6.6, 8.66, 0.0], [7.62, 3.03, 6.09], [4.45, 10.0, 2.69], [3.55, 5.34, 3.96], [4.91, 3.38, 9.28], [2.05, 3.6, 5.66], [5.91, 1.98, 3.58], [5.79, 1.25, 6.37], [0.39, 0.07, 9.27]], "Si": [[0.42, 3.66, 5.35], [4.45, 0.56, 6.98], [2.19, 6.62, 0.99], [1.59, 3.55, 8.84], [10.25, 1.39, 8.64], [6.54, 3.39, 8.99]]}}, "density": {"method": "The volume that VASP's r²SCAN+rVV10 gave after the learned potential's quench.", "known_error": "It was 4% from the measured density (root mean square) in 45 oxide glasses and dense films.", "g_per_cm3": 5.63}, "thermal_conductivity": {"method": "Calculated by the harmonic theory of Allen and Feldman, in r²SCAN+rVV10 without spin, by our plane-wave PAW DFT code. That relaxed the cell's atoms again at its volume, to 0.003 eV/Å, and found its force constants by perturbation theory, at 500 eV and Γ. They were interpolated to 4×4×4 wavevectors, with the long-ranged forces of the Born charges. A mode's diffusivity sums its couplings to the others by the heat flux, and we gave that sum's delta function a Gaussian's standard deviation of 1.4 meV, which is four spacings of the lower half of the modes. The modes have Bose–Einstein statistics, and the structure is frozen at every temperature. Anharmonicity, the long free paths of sound waves, any electrons' heat and a film's interfaces are left out.", "known_error": "It usually reads low, and it failed its check on films. For about 55 bulk oxide glasses at room temperature, it gave a median 0.8 of the measured value, and 0.65 to 1.1 for eight in ten. About a quarter of those were measured as diffusivities, which we multiplied by our own heat capacities. For 19 oxide and nitride films the median was 0.8 too, but that range was 0.5 to 1.6, and it predicted the changes between one laboratory's films no better than assuming none. In–Zn and In–Ga–Zn oxides read 0.45 to 0.75, and no oxide of Hf or Zr could be checked. Other temperatures are nearly unchecked, and the cold values can be much lower still, as Si₃N₄'s was at 100 K.", "at_300_k_w_per_m_k": 0.877, "along_x_y_and_z_at_300_k_w_per_m_k": [0.899, 0.891, 0.841], "by_temperature_w_per_m_k": {"100 K": 0.388, "150 K": 0.567, "200 K": 0.702, "250 K": 0.803, "300 K": 0.877, "400 K": 0.974, "500 K": 1.03, "600 K": 1.07}}, "dielectric_response": {"method": "Perturbation theory in r²SCAN+rVV10 by our DFT code, on a shifted 2×2×2 mesh, with the ions' part from the harmonic modes at Γ. One soft mode can dominate that part in a cell.", "known_error": "These weren't themselves checked against measurements. In 356 oxide cells both constants were a median 2% above those of a method in VASP, whose static constant erred by about 25% against measured oxides. That one was 1.6 to 1.8 times too high for five of nine films with much La or Zr, and only 0.4 to 0.6 of the four highest measured constants, those of Nb₂O₅, SrTa₂O₆, LaLuO₃ and a bismuth borate.", "electronic_dielectric_constant": 3.3, "static_dielectric_constant": 14.1, "mean_born_charges_e": {"Al": 2.93, "Hf": 4.72, "O": -2.07, "Si": 3.32}}, "run_times": ["r²SCAN+rVV10 relaxation, perturbation theory with a field and Allen–Feldman sums in our DFT code (97 atoms): 504 s on 16 vCPUs (AMD EPYC)."]}